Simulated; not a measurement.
{"formula": "Ti2Rh5P", "space_group": "Pbam", "property": "relaxed structure and formation energy", "method": {"name": "r²SCAN", "program": "dft", "known_error": "On alloys and other crystals with few anions or none in our tests, it missed measured formation enthalpies by 0.05 eV per atom and volumes by 1.5% on average. Its competing phases and elements may have used any of our builds. Put on one zero, their energies agreed within 0.13 meV per atom in nine of ten, but about one magnetic run in fifty ended in another state."}, "notes": ["A learned potential took the relaxation's first steps, and DFT finished it. No distortion of lower symmetry was looked for, except any that an order of spins or orbitals brings, so the crystal may be unstable against one.", "The hull is built from a list of measured and predicted phases of these elements, in the same method. Most of those were relaxed by a learned potential and then loosely by DFT, which in a few left the potential's cell as it was.", "In our tests the cohesive energies of 22 transition metals missed by 0.4 eV per atom on average, and a compound carries its elements' errors in proportion.", "The states at the Fermi level are averaged over about 0.1 eV.", "A label such as Rh1 counts that element's sites, in the structure's order.", "The formation energy is relative to ω-Ti (lower in r²SCAN than its usual form), fcc Rh and black P (measured enthalpies usually start from red P or else from white P, which lies higher).", "Our list of phases has no other structure of this formula, so none was compared."], "structure": {"cell": {"a": 5.399, "b": 10.388, "c": 3.887}, "sites": [["Ti", "4g", 0.1672, 0.1433, 0], ["Rh", "2b", 0, 0, 0.5], ["Rh", "4g", 0.1809, 0.3982, 0], ["Rh", "4h", 0.0797, 0.7367, 0.5], ["P", "2d", 0, 0.5, 0.5]], "relaxed_in": "r²SCAN", "before_relaxation": {"source": "a guess, made by putting other elements into another crystal's structure, and relaxing or resizing it with learned potentials", "space_group": "Pbam", "cell": {"a": 5.378, "b": 10.433, "c": 3.902}, "sites": [["Ti", "4g", 0.1698, 0.1424, 0], ["Rh", "2b", 0, 0, 0.5], ["Rh", "4g", 0.1805, 0.3988, 0], ["Rh", "4h", 0.0771, 0.7361, 0.5], ["P", "2d", 0, 0.5, 0.5]]}}, "values": {"formation_energy_eV_per_atom": -0.877, "energy_above_hull_meV_per_atom": 0, "cohesive_energy_eV_per_atom": 5.87, "band_gap_eV": 0.0, "states_at_fermi_level_per_eV_per_atom": 0.1, "unenhanced_sommerfeld_coefficient_mJ_per_K2_per_mol_of_atoms": 0.24, "density_g_per_cm3": 9.77, "volume_Å3_per_atom": 13.62, "magnetic_order": "none", "dimensions_of_bonding": 3, "is_polar": false, "nearest_neighbours_Å": {"Rh–P": 2.42, "Ti–Rh": 2.57}, "neighbours": {"Ti": "10 Rh at 2.57 to 2.81 Å and 2 P at 3.04 Å", "Rh1": "4 Ti at 2.61 Å, 2 P at 2.70 Å and 6 Rh (2 at 2.77 and 4 at 2.80 Å)", "Rh2": "2 P at 2.42 Å, 4 Ti at 2.65 to 2.81 Å and 7 Rh at 2.78 to 2.88 Å", "Rh3": "1 P at 2.50 Å, 4 Ti (2 at 2.57 and 2 at 2.67 Å) and 7 Rh at 2.71 to 2.87 Å", "P": "8 Rh (4 at 2.42, 2 at 2.50 and 2 at 2.70 Å) and 4 Ti at 3.04 Å [distorted PRh₈Ti₄ cuboctahedron]"}, "shortest_distances_of_other_pairs_Å": {"Ti–Ti": 3.48}, "lowest_mixture_of_other_formulas": [{"formula": "Ti3Rh5", "space_group": "Pbam", "share_of_atoms": 0.625, "formation_energy_eV_per_atom": -0.838, "structure_is_from": "the Materials Project"}, {"formula": "Rh2P", "space_group": "Fm-3m", "share_of_atoms": 0.328, "formation_energy_eV_per_atom": -0.844, "structure_is_from": "the Materials Project"}, {"formula": "TiRhP", "space_group": "Pnma", "share_of_atoms": 0.047, "formation_energy_eV_per_atom": -1.25, "structure_is_by_analogy": true}], "energy_above_that_mixture_meV_per_atom": -18}, "notes_on_the_results": {"notes": ["The relaxed crystal is itself among the listed phases, one built by analogy with a form of Ti₂Rh₅As.", "No lower state came from starting with parallel spins.", "It has no gap, as the valence and conduction bands overlap, by at least 0.26 eV."]}, "run_times": {"relaxation_and_ground_state": ["The learned potential PET-MAD, first guess at the structure, which DFT may not use (16 atoms): 9 s on 4 vCPUs (AMD EPYC).", "r²SCAN single point, 2 runs (16 atoms): 14 s (140 k-points, light settings) and 18 s (48 k-points, spin-polarised) on 4 vCPUs (AMD EPYC).", "r²SCAN single point, 3 runs (16 atoms): from 10 s (140 k-points, spin-polarised, light settings) to 15 s (420 k-points) on 16 vCPUs (AMD EPYC), summing to 36 s.", "r²SCAN relaxation (16 atoms, 180 k-points, 6 steps): 17 s on 16 vCPUs (AMD EPYC).", "r²SCAN single point with band energies, 2 runs (16 atoms, 210 k-points): 21 s (bands at 210 k-points) and 42 s (bands at 591 k-points) on 16 vCPUs (AMD EPYC).", "r²SCAN single point with band energies, 2 runs (16 atoms, 210 k-points): 23 s (bands at 14 k-points) and 24 s (bands at 10 k-points) on 4 vCPUs (AMD EPYC).", "Together these used 37 vCPU-minutes."]}}